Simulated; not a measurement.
{"subject": "Diffusion of one Co adatom on bare GaAs(110)", "series": ["Adatoms on bare GaAs(110), in which the adatom changes", "Co adatoms on bare faces of compounds and semiconductors, in which the substrate changes"], "substrate": "The cell has Ga₃₀As₃₀ and one adatom, in 11.98 × 11.30 Å at 90°, and is 24.0 Å high. The slab was cut from the bulk crystal, with 5 atomic layers and a bare, relaxed back. The lowest 2 are held. Its lattice constants are r²SCAN+rVV10's. The clean slab was relaxed in each semilocal method, also from one random shake, which found nothing lower by over 0.02 eV.", "method": {"r²SCAN+rVV10": "Plane-wave PAW in the DFT code, with a cutoff of 510 eV (the middle of a smooth one), 2 × 2 k-points shifted off Γ, Gaussian smearing of 0.01 eV extrapolated to zero, and a dipole correction. Spin is collinear, with a free moment. Each site and saddle is converged to 0.03 eV/Å on DFT's own forces, and each saddle's DFT curvature along its path is negative or nearly zero, unless a doubt says otherwise. Forces had an SCF tolerance of 1e-6 eV an atom, which is looser than the default. Each energy had the default, and the program's search for lower electronic states. Its search took in a site that another search had found, and that proved lower in this method.", "rev-vdW-DF2": "Converged in the same way in the same cell, with a cutoff of 420 eV. r²SCAN+rVV10's points didn't give its barriers, so it had a search of its own, from those paths.", "PBEsol": "Converged in the same way in the same cell, with a cutoff of 420 eV. r²SCAN+rVV10's points didn't give its barriers, so it had a search of its own, from those paths.", "HSE06+D3(BJ)": "Single points on r²SCAN+rVV10's structures, at 420 eV, with the search for lower electronic states. D3 has its published weights, under which its coefficients can jump along a path, so the barriers are HSE06's without it. Only each route's highest saddle was repeated.", "search": "The learned potential PET-OMat-S v1.0.0, corrected to this case's 146 r²SCAN+rVV10 points, proposed the structures. From 16 unlike places it found 9 sites and traced 20 paths between sites. Exchange with the surface's atoms isn't covered. Every energy here is DFT's, but which sites a saddle joins, and the stability of each point in other directions, rest on that corrected potential. Its last rounds also let routes stop at minima beneath the surface that lie above the lowest site, and those then count among its sites.", "left_out": "The energies have no zero-point or thermal part, and no spin–orbit coupling. The cell is neutral, and the surface has no defects but those named."}, "known_errors": ["Against 87 measured barriers on flat faces, mostly of metals, r²SCAN+rVV10's median error is 26% (0.08 eV), more often too high than too low, which misses our mark of 20%. Between cases that share an adatom or a substrate and differ by over 0.1 eV, it has the right order in 169 of 186 pairs, with a mean error of 47% of the mean difference. The measurements have errors too, and those of different laboratories sometimes differ severalfold. Only 9 of them aren't on metals (Ge(001), Si(001), TiO2(110), graphene), and there the median error is 31% (0.09 eV), or 26% in PBEsol.", "Against 26 measured adsorption energies of metal atoms, nearly all on metals, r²SCAN+rVV10's median error is 26% (0.53 eV; always guessing the measured median gives 15%), and it binds too strongly in 21. That misses our mark of 10%.", "A harder search from other starts, begun on another potential, was made for 19 random cases of this sort (4 slower ones, on the less symmetric faces above all, had not ended, and may do worse). It changed 1 of 18 barriers by over 0.03 eV (+0.12 eV), and 3 more had a value in only one of the searches. Rearranged structures are only met by chance, and it met one over 0.1 eV below the usual search's lowest in 4 of those cases. In one its lowest site was 0.1 eV (3%) lower.", "Thicker or wider slabs of this sort weren't tried with an adatom."], "meanings": "An adsorption energy is from the clean slab and the free atom, and is negative where the atom binds. A barrier for hopping is the highest saddle on the lowest route that was found from the adatom's lowest site to a copy of it, less that site's energy. A structure counts as rearranged, and not as a site, if an atom of the slab has left its place, or if the adatom lies over 2 Å below where it would touch the slab from above (by covalent radii).", "doubts": ["Some of these results are doubtful; see the notes after them."], "energies_eV": {"barrier for hopping, in the easiest direction": {"r²SCAN+rVV10": 0.504, "rev-vdW-DF2": 0.609, "PBEsol": 0.706, "HSE06": 0.384}, "barrier for hopping, in any other direction": {"r²SCAN+rVV10": 0.778, "rev-vdW-DF2": 0.669, "HSE06": 0.93}, "adsorption energy": {"r²SCAN+rVV10": -3.094, "rev-vdW-DF2": -3.353, "PBEsol": -4.062, "HSE06+D3(BJ)": -2.324}}, "not_found": ["The barrier for hopping in any other direction isn't given in PBEsol, as its search lost r²SCAN+rVV10's route beneath the surface, which happens if a minimum there falls below the site. "], "agreement_between_methods": ["The barrier for hopping spans 0.322 eV among these 4 methods, or 58% of their mean size.", "The adsorption energy spans 1.738 eV among these 4 methods, or 54% of their mean size.", "They agree on the sign of each energy that more than one of them gives."], "routes_in_r²SCAN+rVV10": {"barrier for hopping, in the easiest direction": "The route runs along the [1-10] chains. On the corrected potential the route has 4 moves, of 2.0, 0.8, 2.0 and 0.2 Å, and advances by (-4.0, 0.0) Å. A move of under 0.3 Å is the surface's own rearrangement, such as a dimer's flip.", "barrier for hopping, in any other direction": "The route runs across the [1-10] chains. On the corrected potential the route has 7 moves, of 0.6, 1.8, 2.1, 1.4, 3.5, 2.2 and 0.6 Å, and advances by (0.0, 5.7) Å. It stops at a minimum beneath the surface. "}, "sites_and_saddles_in_r²SCAN+rVV10": {"lowest site": {"nearest_neighbours_A": "1 Ga at 2.38, 1 Ga at 2.49, 1 Ga at 2.59, 1 As at 2.62, 2 As at 2.69, 1 As at 2.71", "height_over_the_clean_slab's_outermost_atom_A": -0.57, "most_displaced_atom_of_the_slab": "Ga, by 0.54 Å", "adatom's_Hirshfeld_moment_muB": 1.53, "cell's_moment_muB": 1.0, "highest_filled_and_lowest_empty_level_at_the_sampled_k_points_from_the_vacuum_eV": {"r²SCAN+rVV10": [-4.85, -3.85], "HSE06+D3(BJ)": [-4.82, -3.67]}, "atoms_around_the_adatom_A": "Co 0.00 0.00 0.00; Ga -2.02 1.23 0.28; Ga 0.04 -1.70 -1.82; Ga 2.10 1.51 -0.06; As -1.93 -0.21 -1.76; As 0.06 -2.64 0.49; As 0.07 2.62 0.61; As 2.07 -0.26 -1.73; Ga 0.08 3.90 -1.52"}, "saddle of the hop in the easiest direction": {"energy_over_the_lowest_site_eV": 0.504, "nearest_neighbours_A": "1 Ga at 2.36, 1 As at 2.42, 1 As at 2.47, 1 Ga at 2.48", "height_over_the_clean_slab's_outermost_atom_A": -0.21, "most_displaced_atom_of_the_slab": "Ga, by 0.45 Å", "adatom's_Bader_charge_e": 0.27, "adatom's_Hirshfeld_moment_muB": 1.58, "cell's_moment_muB": 1.0, "highest_filled_and_lowest_empty_level_at_the_sampled_k_points_from_the_vacuum_eV": {"r²SCAN+rVV10": [-4.82, -3.94], "HSE06+D3(BJ)": [-4.84, -3.67]}, "adatom's_rough_share_of_the_motion_along_the_path": 0.81, "atoms_around_the_adatom_A": "Co 0.00 0.00 0.00; Ga -1.37 1.92 -0.07; As 0.70 -2.31 0.17; As -1.31 0.30 -2.07; Ga 0.73 -1.10 -2.10; As 0.72 3.25 0.26; Ga 2.69 2.07 -0.43; As 2.75 0.30 -2.08; Ga -1.32 -3.49 -0.47; Ga -3.27 -1.14 -1.98; As -3.28 -2.29 0.22"}, "saddle of the hop in another direction": {"energy_over_the_lowest_site_eV": 0.778, "place": "beneath the surface", "nearest_neighbours_A": "1 As at 2.33, 1 Ga at 2.41, 1 As at 2.43, 1 As at 2.54, 1 Ga at 2.70", "height_over_the_clean_slab's_outermost_atom_A": -3.66, "most_displaced_atom_of_the_slab": "As, by 0.32 Å", "adatom's_Bader_charge_e": 0.18, "adatom's_Hirshfeld_moment_muB": 1.32, "cell's_moment_muB": 1.0, "highest_filled_and_lowest_empty_level_at_the_sampled_k_points_from_the_vacuum_eV": {"r²SCAN+rVV10": [-4.55, -3.89], "HSE06+D3(BJ)": [-4.37, -3.75]}, "adatom's_rough_share_of_the_motion_along_the_path": 0.85, "atoms_around_the_adatom_A": "Co 0.00 0.00 0.00; As 0.25 1.59 1.68; Ga -1.77 -0.01 1.63; As -1.89 -1.39 -0.61; As 2.11 -1.30 -0.55; Ga 2.15 0.01 1.64; Ga 0.11 -2.81 -0.57; Ga 0.16 2.84 -0.48; As 0.15 1.42 -2.56; Ga -1.84 0.00 -2.64; Ga 2.15 0.00 -2.64; Ga 0.15 -2.31 2.93"}, "other site 1": {"energy_over_the_lowest_site_eV": 0.029, "nearest_neighbours_A": "1 Ga at 2.35, 1 Ga at 2.36, 1 As at 2.48, 2 As at 2.56, 1 Ga at 2.62", "height_over_the_clean_slab's_outermost_atom_A": -0.84, "most_displaced_atom_of_the_slab": "Ga, by 0.24 Å", "adatom's_Bader_charge_e": 0.18, "adatom's_Hirshfeld_moment_muB": 1.34, "cell's_moment_muB": 1.0, "highest_filled_and_lowest_empty_level_at_the_sampled_k_points_from_the_vacuum_eV": {"r²SCAN+rVV10": [-4.72, -3.81]}, "atoms_around_the_adatom_A": "Co 0.00 0.00 0.00; Ga 2.08 1.03 0.38; Ga -2.09 1.03 0.38; As 0.00 2.30 0.92; As 1.99 -0.72 -1.43; As -1.99 -0.72 -1.43; Ga 0.00 -2.20 -1.41; As 0.00 -3.29 0.82; Ga 0.00 3.43 -1.30; Ga 1.99 0.71 -3.40; As 0.00 2.13 -3.39; Ga -2.00 0.71 -3.40"}, "other site 2, beneath the surface": {"energy_over_the_lowest_site_eV": 0.044, "place": "beneath the surface", "nearest_neighbours_A": "1 Ga at 2.33, 1 As at 2.34, 2 Ga at 2.47, 1 As at 2.50", "height_over_the_clean_slab's_outermost_atom_A": -2.08, "most_displaced_atom_of_the_slab": "As, by 0.24 Å", "adatom's_Bader_charge_e": 0.06, "adatom's_Hirshfeld_moment_muB": 1.2, "cell's_moment_muB": 1.0, "highest_filled_and_lowest_empty_level_at_the_sampled_k_points_from_the_vacuum_eV": {"r²SCAN+rVV10": [-4.87, -3.95]}, "atoms_around_the_adatom_A": "Co 0.00 0.00 0.00; Ga 0.00 2.33 0.11; As 0.00 0.84 -2.19; Ga 2.02 -0.07 1.41; Ga -2.02 -0.07 1.41; As 0.00 0.96 2.31; As -1.98 -1.98 -0.12; As 1.98 -1.98 -0.12; Ga -2.01 -0.57 -2.15; Ga 2.01 -0.57 -2.15; Ga 0.00 -3.45 -0.06; As -2.01 3.68 -0.13; As 2.01 3.68 -0.13"}, "other site 3, beneath the surface": {"energy_over_the_lowest_site_eV": 0.324, "place": "beneath the surface", "nearest_neighbours_A": "1 As at 2.29, 2 Ga at 2.38, 1 Ga at 2.41, 2 As at 2.42", "height_over_the_clean_slab's_outermost_atom_A": -0.84, "most_displaced_atom_of_the_slab": "As, by 0.24 Å", "adatom's_Bader_charge_e": 0.05, "adatom's_Hirshfeld_moment_muB": 1.09, "cell's_moment_muB": 1.0, "highest_filled_and_lowest_empty_level_at_the_sampled_k_points_from_the_vacuum_eV": {"r²SCAN+rVV10": [-4.78, -3.99]}, "atoms_around_the_adatom_A": "Co 0.00 0.00 0.00; As 0.00 1.83 -1.38; Ga -1.96 0.17 -1.34; Ga 1.96 0.16 -1.34; Ga 0.00 -2.40 0.24; As 1.90 -1.08 1.04; As -1.91 -1.09 1.03; Ga -0.01 3.62 0.24; As -2.00 -1.17 -3.40; As 2.00 -1.18 -3.40"}}, "in_the_other_searches": {"rev-vdW-DF2": {"lowest site": {"nearest_neighbours_A": "1 Ga at 2.42, 1 Ga at 2.43, 1 Ga at 2.52, 1 As at 2.60, 1 As at 2.66, 1 As at 2.67, 1 As at 2.69", "size_of_the_adatom's_moment_muB": 1.06}, "saddle of the easiest hop": {"nearest_neighbours_A": "1 As at 2.36, 1 As at 2.37, 1 Ga at 2.38, 1 Ga at 2.40", "size_of_the_adatom's_moment_muB": 1.18}}, "PBEsol": {"lowest site": {"nearest_neighbours_A": "1 Ga at 2.43, 1 Ga at 2.44, 1 Ga at 2.46, 1 As at 2.59, 1 As at 2.60, 1 As at 2.61, 1 As at 2.64", "size_of_the_adatom's_moment_muB": 1.0}, "saddle of the easiest hop": {"nearest_neighbours_A": "2 As at 2.33, 1 Ga at 2.36, 1 Ga at 2.38", "size_of_the_adatom's_moment_muB": 1.14}}}, "clean_surface": {"band_edges_on_a_Γ_centred_2x2_mesh_from_the_vacuum_eV": {"r²SCAN+rVV10": [-5.17, -4.16], "HSE06+D3(BJ)": [-5.33, -4.0]}, "the_same_at_the_k_points_of_the_adatom's_runs,_which_can_miss_the_edges": {"r²SCAN+rVV10": [-5.54, -3.85], "HSE06+D3(BJ)": [-5.7, -3.67]}}, "free_atom": {"moment_muB": {"r²SCAN+rVV10": 3.0, "rev-vdW-DF2": 3.0, "PBEsol": 3.0, "HSE06+D3(BJ)": 3.0}}, "notes_on_the_results": {"doubts": ["The search met a structure in which the atom has gone beneath the surface, or displaced or reacted with its atoms, and which is 0.02 eV lower in rev-vdW-DF2 and 0.16 eV lower in PBEsol. So any barriers are those of a metastable adatom, and the barrier to that structure, which wasn't calculated, may be lower.", "In rev-vdW-DF2 and PBEsol a path between sites that is lower than the hop leads down into a rearranged structure, on the corrected potential. It wasn't counted as a hop, so the atom may well sink or react before it hops, and no rates are given.", "At the lowest site the atom lies within the top layers, with six or more of their atoms around it, so it is no ordinary adatom.", "The saddle of the hop in another direction lies beneath the surface."]}, "run_times": ["r²SCAN+rVV10 relaxation of a clean slab (60 atoms): 88 s on 16 vCPUs (AMD EPYC).", "search for sites and paths on the learned potential PET-OMat-S v1.0.0 (61 atoms): 170 s on 8 vCPUs (AMD EPYC).", "r²SCAN+rVV10 single points that steer the search in the DFT code, 18 runs (61 atoms): 100 to 1,327 s each on 16 vCPUs (AMD EPYC, AMD EPYC 9755, Intel Xeon, Intel Xeon 6975P-C).", "search for sites and paths on the learned potential PET-OMat-S v1.0.0, corrected to the DFT points so far, 28 runs (61 atoms): 185 to 1,734 s each on 8 vCPUs (AMD EPYC, Intel Xeon).", "r²SCAN+rVV10 points that settle a minimum, and its search for lower states, in the DFT code, 5 runs (61 atoms): 478 to 1,592 s each on 16 vCPUs (AMD EPYC, Intel Xeon, Intel Xeon 6975P-C).", "r²SCAN+rVV10 points that settle a saddle, and its search for lower states, in the DFT code, 11 runs (61 atoms): 482 to 1,874 s each on 16 vCPUs (AMD EPYC, Intel Xeon, Intel Xeon 6975P-C).", "r²SCAN+rVV10 single point of a clean slab, with the search for lower states, in the DFT code (60 atoms): 128 s on 16 vCPUs (AMD EPYC).", "r²SCAN+rVV10 states of a free atom in the DFT code (1 atoms): 152 s on 8 vCPUs (AMD EPYC).", "r²SCAN+rVV10 single point of a clean slab, for its band edges, in the DFT code (60 atoms): 7 s on one H200.", "r²SCAN+rVV10 single points for the adatom's vibrations in the DFT code, 3 runs (61 atoms): 762 to 1,167 s each on 16 vCPUs (Intel Xeon).", "rev-vdW-DF2 relaxation of a clean slab, 2 runs (60 atoms): 38 to 86 s each on 16 vCPUs (AMD EPYC, Intel Xeon).", "rev-vdW-DF2 single point of a clean slab, with the search for lower states, in the DFT code (60 atoms): 60 s on 16 vCPUs (AMD EPYC).", "rev-vdW-DF2 states of a free atom in the DFT code (1 atoms): 109 s on 8 vCPUs (AMD EPYC).", "rev-vdW-DF2 points that settle a minimum, and its search for lower states, in the DFT code, 5 runs (61 atoms): 223 to 477 s each on 16 vCPUs (AMD EPYC, Intel Xeon).", "rev-vdW-DF2 points that settle a saddle, and its search for lower states, in the DFT code, 7 runs (61 atoms): 211 to 1,021 s each on 16 vCPUs (AMD EPYC, Intel Xeon).", "rev-vdW-DF2 single points that steer the search in the DFT code, 12 runs (61 atoms): 112 to 541 s each on 16 vCPUs (AMD EPYC, Intel Xeon).", "PBEsol relaxation of a clean slab, 2 runs (60 atoms): 19 to 67 s each on 16 vCPUs (AMD EPYC, Intel Xeon).", "PBEsol single point of a clean slab, with the search for lower states, in the DFT code (60 atoms): 86 s on 16 vCPUs (Intel Xeon).", "PBEsol states of a free atom in the DFT code (1 atoms): 26 s on 8 vCPUs (AMD EPYC).", "PBEsol points that settle a minimum, and its search for lower states, in the DFT code, 5 runs (61 atoms): 254 to 652 s each on 16 vCPUs (Intel Xeon).", "PBEsol points that settle a saddle, and its search for lower states, in the DFT code, 6 runs (61 atoms): 167 to 419 s each on 16 vCPUs (AMD EPYC, Intel Xeon).", "PBEsol single points that steer the search in the DFT code, 10 runs (61 atoms): 60 to 367 s each on 16 vCPUs (AMD EPYC, Intel Xeon, Intel Xeon 6975P-C, Intel Xeon Platinum 8488C).", "HSE06+D3(BJ) single point of a clean slab, with the search for lower states, in the DFT code (60 atoms): 33 s on one H200.", "HSE06+D3(BJ) states of a free atom in the DFT code (1 atoms): 49 s on 8 vCPUs (AMD EPYC).", "HSE06+D3(BJ) single point of a clean slab, for its band edges, in the DFT code (60 atoms): 12 s on one H200.", "HSE06+D3(BJ) single points, with the search for lower states, in the DFT code, 2 runs (61 atoms): 197 to 239 s each on one H100.", "r²SCAN+rVV10 points that settle a minimum, and its search for lower states, in the DFT code, 2 runs (61 atoms): 66 to 67 s each on one H100.", "r²SCAN+rVV10 points that settle a saddle, and its search for lower states, in the DFT code (61 atoms): 64 s on one H100.", "search for sites and paths on the learned potential PET-OMat-S v1.0.0, corrected to the DFT points so far, 3 runs (61 atoms): 349 to 1,065 s each on 16 vCPUs (AMD EPYC, Intel Xeon).", "r²SCAN+rVV10 single points for the adatom's vibrations in the DFT code, 2 runs (61 atoms): 39 to 47 s each on one H100.", "rev-vdW-DF2 points that settle a minimum, and its search for lower states, in the DFT code, 4 runs (61 atoms): 28 to 50 s each on one H100.", "rev-vdW-DF2 points that settle a saddle, and its search for lower states, in the DFT code, 3 runs (61 atoms): 41 to 76 s each on one H100.", "rev-vdW-DF2 single points that steer the search in the DFT code, 9 runs (61 atoms): 16 to 34 s each on one H100.", "PBEsol points that settle a minimum, and its search for lower states, in the DFT code, 3 runs (61 atoms): 27 to 38 s each on one H100.", "PBEsol points that settle a saddle, and its search for lower states, in the DFT code, 2 runs (61 atoms): 26 to 59 s each on one H100.", "PBEsol single points that steer the search in the DFT code, 6 runs (61 atoms): 17 to 21 s each on one H100."]}